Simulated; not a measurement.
{"formula": "Hf5Ti", "space_group": "P-62m", "property": "plasma frequency and Fermi velocity", "method": {"name": "r²SCAN", "program": "The DFT code and BoltzTraP2 26.3.1", "known_error": "In our tests on 28 metals, its plasma frequencies missed the measured ones by 13% in the median and were mostly too high, most of all in the magnets Fe and FeSn, at 1.7 and 2.6 times the measured."}, "notes": ["BoltzTraP2 interpolated the bands from 330 irreducible k-points. The sums over the Fermi surface are at 300 K, without spin–orbit coupling. The plasma frequency is Drude's, unscreened. All electrons are taken to have one mean free path λ, which isn't calculated. Correlations that make electrons heavier are left out."], "structure": {"cell": {"a": 5.476, "c": 4.974}, "sites": [["Hf", "2c", "1/3", "2/3", 0], ["Hf", "3g", 0.3242, 0, 0.5], ["Ti", "1a", 0, 0, 0]], "relaxed_in": "r²SCAN", "starting_structure": "a calculated one from the Open Quantum Materials Database"}, "values": {"plasma_frequency_eV": 3.36, "rms_fermi_velocity_1e5_m_per_s": 3.67, "resistivity_times_mean_free_path_1e-16_ohm_m2": 16.9, "lowest_plasma_frequency_eV": 3.25, "highest_plasma_frequency_eV": 3.58, "resistivity_times_mean_free_path_along_best_axis_1e-16_ohm_m2": 13.4, "resistivity_times_mean_free_path_along_worst_axis_1e-16_ohm_m2": 19.4}, "ground_state": {"method": "r²SCAN", "program": "dft", "energy_above_hull_meV_per_atom": 26, "magnetic_order": "none"}, "notes_on_the_results": {"notes": ["The plasma frequency is 3.25 eV in the ab plane and 3.58 along c, with a root mean square of 3.36. On their own k-mesh, these sums have 0.69 states per eV and atom at the Fermi level.", "The resistivity times λ is 19.4 × 10⁻¹⁶ Ω m² in the ab plane and 13.4 along c, with a harmonic mean of 16.9."]}, "run_times": {"this_property": ["r²SCAN single point with band energies, 2 runs (6 atoms, 392 k-points): 18 s (bands at 72 k-points) and 21 s (bands at 133 k-points) on 4 vCPUs (AMD EPYC).", "r²SCAN single point with band energies, 3 runs (6 atoms, 392 k-points): from 16 s (bands at 330 k-points) to 23 s (bands at 320 k-points) on 16 vCPUs (AMD EPYC), summing to 60 s.", "BoltzTraP2, band interpolation and Boltzmann transport, 3 runs (6 atoms, 6 bands): from 4 s (133 irreducible k-points) to 8 s (330 irreducible k-points) on 4 vCPUs (Intel Xeon), summing to 17 s.", "Together these used 20 vCPU-minutes."]}}